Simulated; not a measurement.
{"formula": "Y4AgZn3", "space_group": "R-3m", "property": "optical response and colour of a metal", "method": {"name": "r²SCAN", "program": "dft", "known_error": "In our tests on 21 metals, its reflectance near 633 nm missed the measured one by 4 percentage points in the median, but by 19 to 28 in copper, TiN and AuAl₂, and in an earlier test by 38 in VN."}, "notes": ["The spectrum is that of independent particles, without local fields or spin–orbit coupling. The free electrons' damping isn't calculated, but taken as 0.1 eV. The transitions between bands are smeared by 0.1 eV, and their lifetimes, which would smooth peaks and dips, are left out.", "A reflectance is a flat surface's at normal incidence, and the colour is that of its mirror reflection in daylight. They and ε are means over polarisations. The film is free-standing and has that mean ε, and the sunlight is AM1.5G. The sphere is far smaller than the wavelength, and a value for a range is a mean over photon energy.", "The lowest plasmon is taken as the first energy at which ε₁ rises through zero with an ε₂ under 2, or under 5 if that zero is sharp. The strongest peak of energy loss can lie far higher. Over 8 eV ε₁ often grazes zero, so the plasmon can be many eV wide, and another zero could have counted. Its energy hasn't been tested against measurement."], "values": {"unscreened_plasma_energy_of_free_electrons_eV": 3.57, "least_unscreened_plasma_energy_over_polarisations_eV": 3.4, "polarisation_of_plasmon_and_onset": "none, as they are those of the mean ε", "lowest_plasmon_eV": 12.61, "interband_onset_eV": null, "reflectance_percent": {"450 nm": 45, "550 nm": 46, "633 nm": 48, "650 nm": 49}, "permittivity_at_633_nm": {"ε1": 0.23, "ε2": 15}, "interband_ε2": {"0.5 eV": 41, "0.75 eV": 18, "1 eV": 15, "1.25 eV": 15, "1.5 eV": 16, "2 eV": 14, "3 eV": 11, "5 eV": 3.7}, "colour_CIELAB": {"L*": 74, "a*": 0, "b*": 2, "C*": 2}, "sunlight_absorbed_by_an_opaque_piece_percent": 47, "daylight_through_a_10_nm_film_percent": 32, "width_of_hyperbolic_range_eV": 0.0, "absorption_of_a_small_sphere_in_water_um2_per_um3": {"400 to 700 nm": 19, "700 to 1350 nm": 8.4}, "mean_interband_ε2_from_800_to_2500_nm": 18}, "structure": {"cell": {"a": 5.064, "c": 24.792}, "sites": [["Y", "6c", 0, 0, 0.1265], ["Y", "6c", 0, 0, 0.3765], ["Ag", "3a", 0, 0, 0], ["Zn", "3b", 0, 0, 0.5], ["Zn", "6c", 0, 0, 0.2493]], "relaxed_in": "r²SCAN", "starting_structure": "a calculated one from the Alexandria database"}, "ground_state": {"method": "r²SCAN", "program": "dft", "energy_above_hull_meV_per_atom": 4, "magnetic_order": "none"}, "notes_on_the_results": {"notes": ["The free electrons' plasma energy is 3.57 eV (3.7 across c and 3.4 along c). The mean ε₁ first rises through zero at 1.35 eV, but with an ε₂ of 16 that is too damped to count as a plasmon. The lowest zero that is sharp, or has little loss, is the plasmon at 12.61 eV.", "Up to 8 eV, the mean ε₂ of the transitions between bands has a local peak of 6.0 at 6.6 eV. It is already over 1 at 0.3 eV, the lowest energy that is looked at, so no onset is given. A clear window, in which it stays under 1 just above the plasmon, is looked for only where the plasmon lies under 5 eV.", "Between 0.5 and 5 eV, a small sphere of it in water absorbs with its most prominent peak at 4.97 eV, where its cross-section for each volume is 130 μm² per μm³ and ε is −2.5 + 3.8i. The sphere's plasmon needs ε₁ near −3.5 and a small ε₂.", "From 1.32 eV to 1.50 eV, ε₁ is negative for one polarisation and positive for another. But to count as hyperbolic it has to be larger in size than ε₂ in both, and no such range is 0.05 eV wide. Within that stretch it comes nearest at 1.37 eV, where ε is 0.33 + 17i across c and −0.37 + 17i along c."]}, "run_times": {"this_property": ["r²SCAN single point with independent-particle optics (8 atoms, 392 k-points, 72 empty bands): 9.0 min on 4 vCPUs (AMD EPYC)."]}}